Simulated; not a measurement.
{"formula": "Cs3PaSn2S6", "space_group": "C2/m", "property": "spin–orbit splittings at the band edges", "method": {"name": "r²SCAN with spin–orbit coupling", "program": "dft", "known_error": "In our tests on 11 semiconductors with no atom heavier than tellurium, r²SCAN's split-off energies were typically 5% under the measured ones (in Carrier and Wei, arXiv:cond-mat/0403409), while its gaps are usually too narrow, and its spin splittings have had only one test against measurement (Sakano et al., arXiv:1205.3005)."}, "notes": ["The bands, and so the gap, were made self-consistent with spin–orbit coupling, with no atom moved.", "The crystal has an inversion, which with time reversal keeps every level twofold, so no band's spins are split.", "Coordinates of k are in the reciprocal axes of the conventional cell.", "The remaining notes are on the crystal's structure and ground state.", "Few compounds of Pa have been made, so a missing competing phase is likelier than usual.", "The gap in r²SCAN+rVV10 is typically 20 to 30% too narrow, by our tests.", "With spin–orbit coupling a gap in r²SCAN+rVV10 is usually too narrow, so it needn't be nearer the real one than the gap without."], "values": {"r²SCAN_gap_without_the_coupling_eV": 1.32, "r²SCAN_gap_with_the_coupling_eV": 1.17, "valence_top_at": "near k = (0.03, 0, −0.39)", "conduction_bottom_at": "near k = (0.67, 0, −0.06)", "valence_spin_splitting_meV": 0, "valence_spin_splitting_coefficient_α_eV_Å": 0, "conduction_spin_splitting_meV": 0, "conduction_spin_splitting_coefficient_α_eV_Å": 0}, "structure": {"cell": {"a": 7.319, "b": 12.618, "c": 8.192, "beta": 106.98}, "sites": [["Cs", "2a", 0, 0, 0], ["Cs", "4g", 0, 0.3221, 0], ["Pa", "2d", 0, 0.5, 0.5], ["Sn", "4h", 0, 0.1659, 0.5], ["S", "4i", 0.2568, 0, 0.6882], ["S", "8j", 0.2141, 0.3457, 0.682]], "relaxed_in": "r²SCAN+rVV10", "starting_structure": "a calculated one from the Alexandria database"}, "ground_state": {"method": "r²SCAN+rVV10", "program": "dft", "energy_above_hull_meV_per_atom": 23, "magnetic_order": "none"}, "notes_on_the_results": {"notes": ["Without the coupling, the conduction edge at the zone-boundary point k = (0, 1, 0.5) has three levels within 291 meV. With it, the second pair of levels there lies 324 meV higher than the first, and the third 425 meV higher. The closest fit to one threefold level has a split-off energy of 303 meV. That doesn't count as a value, since they may be unrelated f levels of Pa.", "Without the coupling, the valence edge isn't a threefold level that lies clear of the other bands, so it gets no split-off energy."]}, "run_times": {"this_property": ["r²SCAN single point, 2 runs (12 atoms): 15 s (24 k-points) and 32 s (5×5×5 k-mesh) on 4 vCPUs (Intel Xeon).", "r²SCAN single point with band energies (12 atoms, 24 k-points, bands at 77 k-points): 11 s on 16 vCPUs (Intel Xeon).", "r²SCAN single point with band energies, 2 runs (12 atoms, 24 k-points): 16 s (bands at 10 k-points) and 27 s (bands at 45 k-points) on 4 vCPUs (Intel Xeon).", "r²SCAN+SOC single point with band energies (12 atoms, 24 k-points, with a search for the band edges over many further k-points): 33 s on 16 vCPUs (Intel Xeon).", "Together these used 18 vCPU-minutes."]}}